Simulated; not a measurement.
{"what": "The passage of one Au atom through monolayer 1T-PtSe₂ with one Pt vacancy.", "series": ["Metals through monolayer 1T-PtSe₂ with one Pt vacancy (the metal changes)", "Au through openings in monolayer 1T-PtSe₂ (the opening changes)", "Au through sheets with one metal vacancy (the sheet changes)"], "method": "Plane-wave PAW DFT in our DFT code, with a smooth cutoff about 570 eV, Gaussian smearing of 0.01 eV, a dipole correction and a search for lower electronic states at each minimum and top. Structures, and every value that names no other method, are from r²SCAN+rVV10 on Γ alone, at its own lattice constant. The values of HSE06+rVV10, rev-vdW-DF2, RPBE are single points at those structures, and not their own minima or saddles. HSE06's rVV10 has our DFT code's own fitted damping. RPBE has no dispersion. Each value under energies includes the change that r²SCAN+rVV10 gave on a Γ-centred 3×3 k-mesh. The periodic cell is neutral, with one guest, and the sheet free-standing, with no substrate, metal film or field. Energies are static, with no zero-point or thermal terms, and with collinear spin and no spin–orbit coupling.", "search": "The learned potential PET-MAD-S 1.6 proposed the structures: it dropped the atom on up to ten spots of each face (or of one, where they're alike) and put it at 16 random places in the sheet, all within 2.7 Å of the defect's middle, and relaxed 5 ways through, of which 1 had its minima relaxed in DFT. The minima and tops given here were then relaxed in r²SCAN+rVV10, with every atom free and the cell fixed, the tops by a climbing elastic band. The atom was also dropped into the widest channel in r²SCAN+rVV10 itself. The path is the lowest over all those hops, which may be joined through copies by symmetry. Hops that looked far lower than the highest weren't climbed. No path was tried on which the atom stays behind in place of one of the sheet's, so a lower route may exist. In the empty opening one Se has moved into the Pt site. If no minimum had that Se back and the guest on that site, one was started so.", "lab_check": "The barriers are unchecked, as we found no measured one for a metal's passage through a known opening. Against related measurements, mostly on supported sheets or bulk crystals, r²SCAN+rVV10 missed two of our marks. Taking a top under the free atom's energy plus 0.3 eV as passable, it gave 4 of 5 reported outcomes (3 of them inferred with DFT's help), but not the only one that was blocked, Au at bilayer silica. For K on graphene it gave a binding 46% (0.46 eV) stronger, and a height just over 7% lower, than those on graphite, against marks of 25% and 7%. It met our marks on 6 bond lengths in graphene's holes (1.2% off on average; 4 are EXAFS fits of N-doped carbon powders) and on adatoms' sites and magnetism (5 of 6 right, but not Co's site).", "known_errors": "The search can miss a lower path or minimum. A second one, with other random starts and twice the effort, moved 5 of 58 random cases' barriers by over 0.1 eV: one down by 0.4 eV (53%), and four up by 8 to 14%. Another learned potential led DFT to a barrier over 0.1 eV lower in 2 of 27 (by 4 to 5%), and to such a deeper minimum in 1 of 28 (by 7% of its binding). Cells about twice as large moved 10 barriers by 0.05 eV on average (1.5% of their mean, but 45% of the smallest), and their binding energies by up to 7%, though the cases that depend most on the k-mesh weren't among them. In 4 cases VASP, on the same structures, differed by up to 0.02 eV in the barrier (at most 8%) and up to 0.13 eV in the binding energy (29% of that one).", "definitions": "A minimum counts if the guest has pulled none of the sheet's atoms from its place and lies within 3.5 Å of the defect's axis, or else only where no other was found. A landing is the lowest such one that an atom dropped from that side relaxed into, which can lie within the sheet, or at which the proposed paths stopped at over 1.8 Å from the middle on that side, if the way from there has the same top. A barrier is the path's top over that landing, so it leaves out the energy to get away again afterwards. The binding energy is the free atom's and the empty sheet's, less that of the deepest minimum that counts, which needn't lie on the path. A height is over the sheet's middle plane, as that lies about the atom. The solid metal is fcc Au. Here the atoms also count as in their places if all are within 1 Å of their sites in the perfect lattice, though moves and changed bonds count from the rebuilt empty opening.", "doubts": ["Some of these results are doubtful; see the notes after them."], "empty_sheet": {"cell": "Se32Pt15", "unstrained_lattice_constant_A": 3.684, "faces_are_alike": false, "widest_straight_channel_radius_to_the_nuclei_A": 1.81, "cell_moment_muB": {"r²SCAN+rVV10": 0.0, "HSE06+rVV10": 0.0, "rev-vdW-DF2": 0.0, "RPBE": 0.0}, "highest_filled_and_lowest_empty_level_from_the_upper_vacuum_eV": {"r²SCAN+rVV10": [-5.44, -4.6], "HSE06+rVV10": [-5.63, -4.49]}, "about": "This is the lowest form that was found from starts near the plain cut. One whose atoms have hopped to other sites could be lower.", "largest_move_as_the_opening_relaxed_A": 2.25, "rebuilt": "Its lowest form that was found, which is used here, has moved one Se from a height of -1.3 to -0.2 Å."}, "free_atom_moment_muB": {"r²SCAN+rVV10": 1.0, "HSE06+rVV10": 1.0, "rev-vdW-DF2": 1.0, "RPBE": 1.0}, "outcome": "A trap lies on the path, out of which the atom has to climb about 1.1 eV in r²SCAN+rVV10, more than the barrier from above. A negative barrier means that those single points put the top's structure under the landing's, so that they show no barrier at that structure. In r²SCAN+rVV10 the opening holds the atom 3.8 eV more tightly than the perfect sheet does, so getting away costs more than passing.", "energies": {"barrier_from_above_eV": {"r²SCAN+rVV10": -0.02, "HSE06+rVV10": 0.0, "rev-vdW-DF2": -0.01, "RPBE": -0.01}, "barrier_from_below_eV": {"r²SCAN+rVV10": 1.62, "HSE06+rVV10": 1.67, "rev-vdW-DF2": 1.36, "RPBE": 1.08}, "binding_energy_eV": {"r²SCAN+rVV10": 5.34, "HSE06+rVV10": 5.16, "rev-vdW-DF2": 4.46, "RPBE": 3.45}, "top_over_the_free_atom_eV": {"r²SCAN+rVV10": -1.63, "HSE06+rVV10": -1.4, "rev-vdW-DF2": -1.46, "RPBE": -0.76}, "top_over_the_deepest_minimum_eV": {"r²SCAN+rVV10": 3.71, "HSE06+rVV10": 3.76, "rev-vdW-DF2": 3.01, "RPBE": 2.69}, "deepest_minimum_over_the_solid_metal_eV": {"r²SCAN+rVV10": -1.52}, "top_over_the_solid_metal_eV": {"r²SCAN+rVV10": 2.19}, "deepest_minimum_over_an_adatom_on_the_perfect_sheet_eV": {"r²SCAN+rVV10": -3.8, "HSE06+rVV10": -3.8, "rev-vdW-DF2": -3.07, "RPBE": -2.74}, "top_over_an_adatom_on_the_perfect_sheet_eV": {"r²SCAN+rVV10": -0.09, "HSE06+rVV10": -0.04, "rev-vdW-DF2": -0.06, "RPBE": -0.06}}, "agreement": {"barrier_from_above": "The 4 functionals span 0.02 eV, and agree on the sign.", "binding_energy": "The 4 functionals span 1.89 eV (35% of r²SCAN+rVV10's value), and agree on the sign.", "top_over_the_free_atom": "The 4 functionals span 0.87 eV (53% of r²SCAN+rVV10's value), and agree on the sign."}, "landing_from_above": {"height_A": 2.93, "nearest_neighbours_A": {"Se": [2.55, 2.55]}, "guest_hirshfeld_moment_muB": 0.19, "guest_bader_charge_e": 0.01, "largest_move_of_a_sheet_atom_A": 0.16, "cell_moment_muB": {"r²SCAN+rVV10": 1.0, "HSE06+rVV10": 1.0, "rev-vdW-DF2": 1.0, "RPBE": 1.0}, "about_the_moments": "On the finer k-mesh r²SCAN+rVV10 gives the cell 0.78 μB, so these moments, and the splitting of any levels, come partly from the coarser one.", "highest_filled_and_lowest_empty_level_from_the_upper_vacuum_eV": {"r²SCAN+rVV10": [-5.19, -4.9], "HSE06+rVV10": [-5.28, -4.73]}}, "landing_from_below": {"height_A": -1.54, "nearest_neighbours_A": {"Pt": [2.62, 2.62], "Se": [2.62]}, "guest_hirshfeld_moment_muB": 0.08, "guest_bader_charge_e": -0.01, "largest_move_of_a_sheet_atom_A": 0.33, "cell_moment_muB": {"r²SCAN+rVV10": 1.0, "HSE06+rVV10": 1.0, "rev-vdW-DF2": 1.0, "RPBE": 1.0}, "highest_filled_and_lowest_empty_level_from_the_upper_vacuum_eV": {"r²SCAN+rVV10": [-4.97, -4.65], "HSE06+rVV10": [-5.24, -4.55]}}, "deepest_minimum": {"height_A": 0.0, "nearest_neighbours_A": {"Se": [2.5, 2.5, 2.63, 2.63, 2.64, 2.64]}, "guest_hirshfeld_moment_muB": 0.18, "guest_bader_charge_e": 0.21, "sheet_bonds_opened": ["Se–Se from 2.60 to 3.48 Å", "Se–Se from 2.61 to 5.01 Å", "Se–Se from 2.68 to 3.78 Å", "Se–Se from 2.68 to 3.79 Å", "Se–Se from 2.60 to 3.49 Å"], "sheet_bonds_made": ["Pt–Se from 3.55 to 2.51 Å", "Pt–Se from 3.55 to 2.51 Å"], "largest_move_of_a_sheet_atom_A": 2.25, "cell_moment_muB": {"r²SCAN+rVV10": 1.0, "HSE06+rVV10": 1.0, "rev-vdW-DF2": 1.0, "RPBE": 1.0}, "highest_filled_and_lowest_empty_level_from_the_upper_vacuum_eV": {"r²SCAN+rVV10": [-5.22, -4.89], "HSE06+rVV10": [-5.55, -4.79]}}, "top_of_the_path": {"height_A": 2.87, "nearest_neighbours_A": {"Se": [2.5, 2.5]}, "guest_hirshfeld_moment_muB": 0.17, "guest_bader_charge_e": 0.02, "largest_move_of_a_sheet_atom_A": 0.25, "cell_moment_muB": {"r²SCAN+rVV10": 1.0, "HSE06+rVV10": 1.0, "rev-vdW-DF2": 1.0, "RPBE": 1.0}, "about_the_moments": "On the finer k-mesh r²SCAN+rVV10 gives the cell 0.78 μB, so these moments, and the splitting of any levels, come partly from the coarser one.", "highest_filled_and_lowest_empty_level_from_the_upper_vacuum_eV": {"r²SCAN+rVV10": [-5.11, -4.88], "HSE06+rVV10": [-5.16, -4.69]}, "energy_of_bending_the_sheet_alone_eV": 0.27}, "path": {"about": "From above to below, in r²SCAN+rVV10, without the finer mesh. Energies count from the landing from above, and the images' include the smearing's entropy.", "steps": [{"minimum_eV": 0.0, "height_A": 2.93, "nearest_neighbours_A": {"Se": [2.55, 2.55]}}, {"hop": "climbed", "top_eV": 0.02, "images_height_A": [2.93, 2.87, 2.55, 2.2, 2.32, 0.88, 0.3], "images_eV": [0.0, 0.02, -0.49, -1.36, -1.71, -1.62, -1.59], "images_cell_moment_muB": [1.0, 1.0, 1.0, 1.0, 1.0, 1.0, 1.0], "its_dips_relaxed": [{"minimum_eV": -1.73, "height_A": 2.33, "nearest_neighbours_A": {"Se": [2.46, 2.46, 2.54]}}]}, {"minimum_eV": -1.59, "height_A": 0.3, "nearest_neighbours_A": {"Se": [2.47, 2.5, 2.5], "Pt": [2.87, 2.87]}}, {"hop": "climbed", "top_eV": -0.66, "images_height_A": [0.3, -0.11, -0.65, -1.17, -1.47, -1.44, -1.56, -1.54], "images_eV": [-1.59, -1.55, -1.38, -1.18, -0.83, -0.66, -1.1, -1.53], "images_cell_moment_muB": [1.0, 1.0, 1.0, 1.0, 1.0, 1.0, 1.0, 1.0]}, {"minimum_eV": -1.53, "height_A": -1.54, "nearest_neighbours_A": {"Pt": [2.62, 2.62], "Se": [2.62]}}], "crosses_this_far_from_the_axis_A": 1.3}, "structures": {"about": "Cartesian positions in Å, from r²SCAN+rVV10, of the guest and of 24 of the sheet's atoms about its way.", "cell": [[14.737, 0.0, 0.0], [-7.368, 12.763, 0.0], [0.0, 0.0, 17.0]], "empty": ["Se 1.89 -1.15 1.36", "Se 0.00 -0.21 -0.15", "Pt -1.84 3.14 -0.05", "Se 0.00 2.02 1.21", "Se -1.96 1.08 -1.46", "Pt 1.82 -3.24 0.06", "Se 3.75 -4.32 1.33", "Se 1.82 -5.30 -1.30", "Pt 3.67 -0.04 -0.03", "Se 5.50 -1.11 1.29", "Se 3.62 -2.17 -1.35", "Pt 1.84 3.14 -0.05", "Se 3.67 2.09 1.30", "Se 1.96 1.08 -1.46", "Se 0.00 4.22 -1.39", "Se -5.50 -1.11 1.29", "Se -3.75 -4.32 1.33", "Pt -3.67 -0.04 -0.03", "Se -1.89 -1.15 1.36", "Se -3.62 -2.17 -1.35", "Se -3.67 2.09 1.30", "Pt -1.82 -3.24 0.06", "Se 0.00 -4.28 1.34", "Se -1.82 -5.30 -1.30"], "landing_from_above": ["Au 0.00 -1.81 3.00", "Se 1.97 -1.22 1.48", "Se 0.00 -0.19 -0.10", "Pt -1.83 3.14 -0.03", "Se 0.00 2.05 1.28", "Se -1.89 1.03 -1.40", "Pt 1.84 -3.25 0.09", "Se 3.77 -4.33 1.33", "Se 1.81 -5.29 -1.30", "Pt 3.70 -0.03 -0.05", "Se 5.52 -1.09 1.26", "Se 3.61 -2.17 -1.33", "Pt 1.83 3.14 -0.03", "Se 3.70 2.09 1.29", "Se 1.89 1.03 -1.40", "Se 0.00 4.21 -1.38", "Se -5.52 -1.09 1.26", "Se -3.77 -4.33 1.33", "Pt -3.70 -0.03 -0.05", "Se -1.97 -1.22 1.48", "Se -3.61 -2.17 -1.33", "Se -3.70 2.09 1.29", "Pt -1.84 -3.25 0.09", "Se 0.00 -4.26 1.37", "Se -1.81 -5.29 -1.30"], "landing_from_below": ["Au 0.00 -2.28 -1.55", "Se 1.93 -1.21 1.36", "Se 0.00 -0.07 -0.13", "Pt -1.84 3.18 0.01", "Se 0.00 2.26 1.42", "Se -1.91 1.12 -1.41", "Pt 1.85 -3.30 0.00", "Se 3.72 -4.30 1.31", "Se 1.82 -5.37 -1.35", "Pt 3.66 -0.05 -0.04", "Se 5.50 -1.11 1.27", "Se 3.63 -2.18 -1.38", "Pt 1.84 3.18 0.01", "Se 3.68 2.07 1.30", "Se 1.91 1.12 -1.41", "Se 0.00 4.23 -1.33", "Se -5.50 -1.11 1.27", "Se -3.72 -4.30 1.31", "Pt -3.66 -0.05 -0.04", "Se -1.93 -1.21 1.36", "Se -3.63 -2.18 -1.38", "Se -3.68 2.07 1.30", "Pt -1.85 -3.30 0.00", "Se 0.00 -4.33 1.31", "Se -1.82 -5.37 -1.35"], "deepest_minimum": ["Au 0.00 0.00 0.00", "Se 1.95 -1.10 1.38", "Se 0.00 -2.14 -1.31", "Pt -1.85 3.20 -0.01", "Se 0.00 2.14 1.31", "Se -1.95 1.10 -1.38", "Pt 1.85 -3.20 0.01", "Se 3.69 -4.26 1.33", "Se 1.84 -5.31 -1.33", "Pt 3.71 0.00 0.00", "Se 5.53 -1.07 1.34", "Se 3.69 -2.13 -1.32", "Pt 1.85 3.20 -0.01", "Se 3.69 2.13 1.32", "Se 1.96 1.10 -1.39", "Se 0.00 4.25 -1.34", "Se -5.53 -1.07 1.34", "Se -3.69 -4.26 1.33", "Pt -3.71 0.00 0.00", "Se -1.96 -1.10 1.39", "Se -3.69 -2.13 -1.32", "Se -3.69 2.13 1.32", "Pt -1.85 -3.20 0.01", "Se 0.00 -4.25 1.34", "Se -1.84 -5.31 -1.33"], "top_of_the_path": ["Au 0.00 -1.40 2.95", "Se 2.04 -1.27 1.51", "Se 0.00 -0.22 -0.12", "Pt -1.83 3.15 -0.02", "Se 0.00 2.15 1.36", "Se -1.85 1.02 -1.36", "Pt 1.84 -3.26 0.09", "Se 3.77 -4.33 1.32", "Se 1.81 -5.29 -1.33", "Pt 3.68 -0.02 -0.04", "Se 5.52 -1.08 1.25", "Se 3.60 -2.17 -1.34", "Pt 1.83 3.15 -0.02", "Se 3.69 2.10 1.29", "Se 1.85 1.02 -1.36", "Se 0.00 4.21 -1.36", "Se -5.52 -1.08 1.25", "Se -3.77 -4.33 1.32", "Pt -3.68 -0.02 -0.04", "Se -2.04 -1.27 1.51", "Se -3.60 -2.17 -1.34", "Se -3.69 2.10 1.29", "Pt -1.84 -3.26 0.09", "Se 0.00 -4.29 1.35", "Se -1.81 -5.29 -1.33"]}, "notes_on_the_results": {"doubts": ["The finer k-mesh moved r²SCAN+rVV10's binding energy from 4.99 to 5.34 eV, so it probably depends on the cell's size too."]}, "run_times": ["relaxation with r²SCAN+rVV10 in our DFT code (3 atoms): 9 s on 8 vCPUs (AMD EPYC).", "starting structures, relaxed by the learned potential PET-MAD-S 1.6 (47 atoms): 36 s on 4 vCPUs (AMD EPYC).", "r²SCAN+rVV10 relaxations in our DFT code, with searches for lower electronic states, 34 runs (47 to 48 atoms): 65 to 842 s each on 16 vCPUs (AMD EPYC, Intel Xeon, Intel Xeon 6975P-C).", "a search for resting places and paths, by the learned potential PET-MAD-S 1.6 (48 atoms): 553 s on 8 vCPUs (AMD EPYC).", "r²SCAN+rVV10 climbing elastic band in our DFT code, with a search for lower electronic states at its top, 2 runs (48 atoms): 1,486 to 1,933 s each on 16 vCPUs (AMD EPYC, Intel Xeon).", "single points in our DFT code, with searches for lower electronic states, by r²SCAN+rVV10, rev-vdW-DF2, RPBE, 6 runs (1 to 48 atoms): 49 to 1,976 s each on 16 vCPUs (AMD EPYC).", "HSE06+rVV10 single point in our DFT code, started from r²SCAN+rVV10's, with searches for lower electronic states, 5 runs (1 to 48 atoms): 19 to 75 s each on one H200.", "HSE06+rVV10 single point in our DFT code, started from r²SCAN+rVV10's, with searches for lower electronic states (48 atoms): 61 s on one H100.", "single points in our DFT code, with searches for lower electronic states, by r²SCAN+rVV10 (47 atoms): 215 s on 16 vCPUs (Intel Xeon).", "r²SCAN+rVV10 relaxation of the solid metal in our DFT code (1 atoms): 13 s on 8 vCPUs (AMD EPYC)."]}